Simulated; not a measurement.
{"formula": "Rb3Mn2SnCl9", "space_group": "P-3m1", "property": "electric field gradients and quadrupole couplings", "method": {"name": "r²SCAN+U+rVV10 (U = 1.7 eV on Mn)", "program": "dft", "known_error": "In our tests on 74 crystals, none a known magnet or with a U, 83 quadrupole couplings lay typically 10% from the measured ones, but small ones can be far off, and in four salts with nearly degenerate d orbitals Fe's Mössbauer splittings were mostly 1.6 to 3 times too large."}, "notes": ["The gradients are for atoms at rest. Vzz is the tensor's principal value of largest size. A coupling is the size of eQVzz/h, for the isotope's tabulated quadrupole moment Q (Stone, IAEA, INDC(NDS)-0833, 2021). A site's number counts its element's sites in the structure's order.", "Spin–orbit coupling is left out, which can move the gradients at and beside Sn. In our tests it moved some heavy elements' by next to nothing, and Bi's in Bi₂Se₃ by over half.", "The gradients are those of the magnetic state, whose order, uneven filling of the orbitals or slight distortion can give a site a gradient or an asymmetry that the structure's symmetry forbids. Where it makes a site's atoms differ, the largest is given. An NQR line leaves out the hyperfine field of that order, which would split it.", "The remaining notes are on the crystal's structure and ground state.", "In our tests on five chlorides and bromides, the gap in r²SCAN with a U was up to 1.5 eV too narrow.", "r²SCAN+U+rVV10 can choose the wrong magnetic order, or give one to a crystal that really has none."], "values": {"sites": {"Rb1": {"Vzz_1e21_V_per_m2": 0.08, "asymmetry": 0.0, "isotope": "87Rb", "quadrupole_coupling_size_MHz": 0.258, "highest_NQR_line_MHz": 0.129}, "Rb2": {"Vzz_1e21_V_per_m2": 0.21, "asymmetry": 0.0, "isotope": "87Rb", "quadrupole_coupling_size_MHz": 0.681, "highest_NQR_line_MHz": 0.341}, "Mn": {"Vzz_1e21_V_per_m2": 0.164, "asymmetry": 0.0, "isotope": "55Mn", "quadrupole_coupling_size_MHz": 1.31, "highest_NQR_line_MHz": 0.392}, "Sn": {"Vzz_1e21_V_per_m2": -0.86, "asymmetry": 0.0}, "Cl1": {"Vzz_1e21_V_per_m2": 9.54, "asymmetry": 0.02, "Vzz_axis": "towards a neighbouring Mn", "isotope": "35Cl", "quadrupole_coupling_size_MHz": 18.9, "highest_NQR_line_MHz": 9.43}, "Cl2": {"Vzz_1e21_V_per_m2": 9.24, "asymmetry": 0.03, "Vzz_axis": "along its bonds to Mn and Sn", "isotope": "35Cl", "quadrupole_coupling_size_MHz": 18.3, "highest_NQR_line_MHz": 9.13}}}, "structure": {"cell": {"a": 7.307, "c": 9.049}, "sites": [["Rb", "1a", 0, 0, 0], ["Rb", "2d", "1/3", "2/3", 0.3254], ["Mn", "2d", "1/3", "2/3", 0.8454], ["Sn", "1b", 0, 0, 0.5], ["Cl", "3e", 0.5, 0, 0], ["Cl", "6i", 0.174, 0.826, 0.6817]], "relaxed_in": "r²SCAN+U+rVV10 (U = 1.7 eV on Mn)", "starting_structure": "a calculated one from the Alexandria database"}, "ground_state": {"method": "r²SCAN+U+rVV10", "program": "dft", "energy_above_hull_meV_per_atom": 29, "magnetic_order": "antiferromagnetic"}, "notes_on_the_results": {"notes": ["By Löwdin's projections, Cl1's p orbital along the axis of Vzz holds 1.81 electrons, and the two across it 1.95 each on average; Cl2's p orbital along the axis of Vzz holds 1.75 electrons, and the two across it 1.94 each on average. These counts move charge from anions to cations, so they compare only between sites with like neighbours, and to about 0.03 electron. In our tests an imbalance of under 0.2 electron followed the gradient poorly."]}, "run_times": {"this_property": ["r²SCAN+U+rVV10 single point with electric field gradients (15 atoms, 100 k-points, spin-polarised): 35 s on 16 vCPUs (Intel Xeon).", "r²SCAN+U+rVV10 single point (15 atoms, 100 k-points, spin-polarised): 45 s on 16 vCPUs (Intel Xeon).", "Together these used 21 vCPU-minutes."]}}